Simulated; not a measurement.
{"conductor": "NiSi2 (fluorite)", "boundary": "Σ43 (335)[1-10] symmetric tilt boundary", "disorientation_deg": 60.8, "series": ["The resistance of grain boundaries in NiSi2 (fluorite): symmetric tilt about [1-10]", "The resistance of the Σ43 (335)[1-10] symmetric tilt boundary in cubic conductors"], "method": "Landauer transmission at zero bias between two semi-infinite perfect crystals, from plane-wave PAW DFT in our DFT code, in r²SCAN, PBEsol and LAK (the meta-GGA of Lebeda, Aschebrock and Kümmel), all on one structure. The junction's potential comes from a slab of 199 atoms, with about 15 Å or more of each crystal, k-points that span 38 Å or more, a Gaussian smearing of 0.1 eV and no search for lower electronic states. The program then solved that slab again with Fermi–Dirac occupations at 300 K, on k-points that it chose for an error of 1% in the resistance (400 inequivalent ones in r²SCAN, where the table of runs counts the first run's). Each crystal's potential comes from a bulk run of its own. The plane waves fade out smoothly around 480 eV in r²SCAN, 360 eV in PBEsol and 570 eV in LAK. The conductance per area, G, is averaged over the electrons' energies at 300 K, with the atoms at rest, and is summed over 1,102 inequivalent k-points in r²SCAN, which the program refined. With G₁ and G₂ the perfect crystals' ballistic conductances, the specific resistance is 1/G − (1/G₁ + 1/G₂)/2, a formula that takes the arriving electrons' directions to be randomised. 1 fΩ m² is 10⁻¹⁵ Ω m².", "structure_found_by": "The clean boundary is flat, ordered and at 0 K. 1,464 trials on interatomic potentials, ranked by the learned potential PET-MAD, proposed its forms, at the crystal's own composition. r²SCAN relaxed the best in a periodic bicrystal, whose boundaries are about 13 Å apart, and this is the lowest that ended soundly, or the simplest that ties with it. It was then set between two perfect crystals at r²SCAN's lattice, which were held at the offset of that bicrystal's grains, and r²SCAN relaxed the 25 Å between them again, in a slab with about 7 Å or more of each.", "tests": "On 15 ordered grain boundaries in 11 conductors, 25 Å of each crystal in the slab changed the resistance by at most 0.5%. Relaxing a region about 10 Å thicker around each of those boundaries changed its resistance by at most 2%. As a second code, SIESTA with TBtrans repeated 200 of our smaller ordered boundaries in PBEsol, on the same structures and by the same formula. Of those, 95 had a guest, and 183 were drawn at random. It gave no result on 2 more. Our DFT code's whole resistance differed from SIESTA's by a median 1.3%, and by at most 20%.", "lab_check": "We found no usable measurement of the resistance of a boundary or fault in such a compound. On elemental metals' clean boundaries this method missed its lab check, as in earlier studies, since real polycrystals resisted up to several times as much.", "results": {"r²SCAN": {"specific_resistance_fOhm_m2": 3.6, "conductance_per_fOhm_m2": 0.1859, "perfect_crystal's_ballistic_conductance_per_fOhm_m2": 0.564, "percent_of_channels_reflected": 67.0, "program's_estimate_of_the_k_sum's_error_in_the_conductance_percent": 0.8}, "PBEsol": {"specific_resistance_fOhm_m2": 2.88, "conductance_per_fOhm_m2": 0.2208, "perfect_crystal's_ballistic_conductance_per_fOhm_m2": 0.606, "percent_of_channels_reflected": 63.6, "program's_estimate_of_the_k_sum's_error_in_the_conductance_percent": 0.8}, "LAK": {"specific_resistance_fOhm_m2": 4.25, "conductance_per_fOhm_m2": 0.164, "perfect_crystal's_ballistic_conductance_per_fOhm_m2": 0.542, "percent_of_channels_reflected": 69.7, "program's_estimate_of_the_k_sum's_error_in_the_conductance_percent": 0.8}}, "range_across_methods_as_percent_of_their_mean": 38.4, "resistivity_that_one_such_boundary_across_a_line_every_10_nm_would_add_uOhm_cm": {"r²SCAN": 36.0, "PBEsol": 28.8, "LAK": 42.5}, "copper_calculated_likewise": {"boundary": "Σ5 (210)[001] symmetric tilt boundary", "specific_resistance_fOhm_m2": {"r²SCAN": 0.142, "PBEsol": 0.14, "LAK": 0.146}, "this_boundary's_over_that": {"r²SCAN": 25, "PBEsol": 21, "LAK": 29}}, "the_boundary": {"about": "In r²SCAN, for the clean boundary in the periodic bicrystal. A bond joins unlike atoms within 2.92 Å. An atom is disturbed if its neighbours lie, as a root mean square, over a tenth of the shortest bond from their places in either grain.", "lattice_constants_A": [5.386, 5.386, 5.386], "energy_J_m2": 0.865, "excess_volume_A3_per_A2": 0.36, "repeat's_area_A2": 47.6, "the_boundary's_plane_is": "no mirror or glide plane", "disturbed_atoms_per_nm2": 48.4, "net_bonds_missing_per_nm2": 10.5, "shortest_distances_A": {"bicrystal": {"Ni–Ni": 2.66, "Ni–Si": 2.21, "Si–Si": 2.31}, "bulk": {"Ni–Ni": 3.81, "Ni–Si": 2.33, "Si–Si": 2.69}}}, "its_electrons": {"method": "r²SCAN", "percent_reflected_at_0.15_eV_below_the_Fermi_level_at_it_and_0.15_eV_above": [70, 67, 63], "least_and_most_Bader_charge_e": {"between_the_crystals": {"Si": [0.25, 0.6], "Ni": [-1.06, -0.66]}, "in_the_lower_crystal": {"Si": 0.49, "Ni": -1.0}}}, "structure": {"repeat_in_the_plane_A": [[3.8085, 0.0, 0.0], [-1.9043, 12.4872, 0.0]], "lower_crystal": {"fills_the_heights_below_A": 0.239, "vectors_A": [[-3.8085, 0.0, 0.0], [-1.9043, -12.4872, 0.0], [-1.9043, -3.1944, 0.8214]], "atoms_A": [["Ni", -1.025, 9.379, 6.399], ["Si", -1.025, 9.96, 8.658], ["Si", -1.025, 11.121, 13.175]]}, "atoms_between_A": [["Si", 0.88, 4.444, 0.442], ["Ni", 0.879, 6.773, 0.642], ["Si", 0.88, 9.094, 0.846], ["Si", 2.785, 1.255, 1.268], ["Ni", 2.784, 3.578, 1.482], ["Si", 2.783, 5.898, 1.66], ["Si", -1.024, 10.561, 2.073], ["Ni", 0.881, 0.389, 2.309], ["Si", 0.879, 2.711, 2.52], ["Si", 0.877, 7.366, 2.885], ["Ni", 0.881, 9.693, 3.087], ["Si", 0.881, 12.016, 3.344], ["Si", 2.784, 4.162, 3.74], ["Ni", 2.781, 6.496, 3.9], ["Si", -1.024, 8.82, 4.094], ["Si", 0.882, 0.976, 4.575], ["Ni", 0.879, 3.298, 4.793], ["Si", 0.876, 5.621, 4.92], ["Si", 0.882, 10.285, 5.338], ["Ni", 2.788, 0.111, 5.624], ["Si", 2.783, 2.431, 5.832], ["Si", -1.03, 7.085, 6.147], ["Ni", -1.022, 9.409, 6.327], ["Si", -1.02, 11.726, 6.647], ["Si", 0.879, 3.887, 7.052], ["Ni", 0.873, 6.218, 7.148], ["Si", 0.881, 8.541, 7.341], ["Si", 2.792, 0.699, 7.895], ["Ni", 2.785, 3.029, 8.105], ["Si", 2.775, 5.362, 8.188], ["Si", -1.022, 9.994, 8.598], ["Ni", -1.012, 12.316, 8.911], ["Si", 0.881, 2.14, 9.131], ["Si", 0.834, 6.832, 9.427], ["Ni", 0.89, 9.151, 9.524], ["Si", 0.897, 11.423, 9.952], ["Si", 2.773, 3.657, 10.377], ["Ni", 2.749, 5.954, 10.361], ["Si", -1.106, 8.277, 10.639], ["Si", 0.864, 0.308, 11.237], ["Ni", 0.872, 2.676, 11.372], ["Si", 0.851, 5.15, 11.436], ["Si", 0.388, 9.613, 11.87], ["Ni", 0.855, 11.895, 12.222], ["Si", 2.784, 1.778, 12.353], ["Si", 1.126, 8.024, 13.37], ["Si", 0.996, 3.506, 13.533], ["Ni", 1.071, 5.759, 13.563], ["Si", -0.966, 11.226, 13.632], ["Ni", -0.822, 8.983, 14.353], ["Si", -0.816, 6.651, 14.427], ["Si", 2.883, 2.022, 14.732], ["Ni", 0.969, 12.164, 14.836], ["Si", 1.072, 9.86, 15.226], ["Si", 1.038, 5.212, 15.712], ["Ni", 0.978, 2.857, 15.765], ["Si", 0.979, 0.492, 15.848], ["Si", -0.862, 8.375, 16.497], ["Ni", -0.866, 6.066, 16.749], ["Si", 2.899, 3.743, 16.816], ["Si", 1.008, 11.575, 17.103], ["Ni", 1.037, 9.252, 17.509], ["Si", 1.036, 6.938, 17.713], ["Si", 1.007, 2.246, 18.005], ["Ni", -0.894, 12.42, 18.162], ["Si", -0.871, 10.116, 18.489], ["Si", 2.93, 5.458, 18.954], ["Ni", 2.913, 3.126, 19.049], ["Si", 2.916, 0.797, 19.223], ["Si", 1.028, 8.661, 19.738], ["Ni", 1.026, 6.334, 19.958], ["Si", 1.013, 3.994, 20.097], ["Si", -0.884, 11.844, 20.457], ["Ni", -0.876, 9.525, 20.752], ["Si", -0.879, 7.202, 20.966], ["Si", 2.923, 2.538, 21.316], ["Ni", 2.925, 0.218, 21.493], ["Si", 1.027, 10.393, 21.766], ["Si", 1.024, 5.737, 22.192], ["Ni", 1.019, 3.413, 22.351], ["Si", 1.021, 1.084, 22.547], ["Si", -0.879, 8.934, 22.995], ["Ni", -0.88, 6.61, 23.21], ["Si", 2.925, 4.277, 23.392], ["Si", 1.024, 12.122, 23.773], ["Ni", 1.025, 9.799, 24.017], ["Si", 1.024, 7.475, 24.228], ["Si", 1.024, 2.82, 24.614], ["Ni", 1.025, 0.495, 24.808]], "upper_crystal": {"fills_the_heights_above_A": 24.934, "vectors_A": [[3.8085, 0.0, 0.0], [1.9043, 12.4872, 0.0], [1.9043, 3.1944, 0.8214]], "atoms_A": [["Ni", 2.929, 3.108, 19.082], ["Si", 2.929, 2.528, 21.341], ["Si", 2.929, 1.366, 25.858]]}}, "run_times": ["r²SCAN relaxation between two leads, in our DFT code (140 atoms): 16 s on one H200.", "r²SCAN transmission in our DFT code (199 atoms): 2,709 s on one H200.", "PBEsol transmission in our DFT code (199 atoms): 1,116 s on one H200.", "LAK transmission in our DFT code (199 atoms): 4,327 s on one H200."]}